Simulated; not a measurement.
{"formula": "Ni3Ga", "space_group": "Pm-3m", "property": "relaxed structure and formation energy", "method": {"name": "r²SCAN", "program": "dft", "known_error": "On magnetic metals in our tests, it missed measured formation enthalpies by 0.08 eV per atom and volumes by 2% on average."}, "notes": ["A learned potential took the relaxation's first steps, and DFT finished it. No distortion of lower symmetry was looked for, except any that an order of spins or orbitals brings, so the crystal may be unstable against one.", "The hull is built from a list of measured and predicted phases of these elements, in the same method. Most of those were relaxed by a learned potential and then loosely by DFT, which in a few left the potential's cell as it was.", "In our tests the cohesive energies of 22 transition metals missed by 0.4 eV per atom on average, and a compound carries its elements' errors in proportion.", "The states at the Fermi level are averaged over about 0.1 eV.", "The formation energy is relative to ferromagnetic fcc Ni and α-Ga.", "r²SCAN can give a metal moments that are too large, or that the real one lacks, and can choose the wrong order."], "structure": {"cell": {"a": 3.539}, "sites": [["Ni", "3c", 0, 0.5, 0.5], ["Ga", "1a", 0, 0, 0]], "relaxed_in": "r²SCAN", "before_relaxation": {"source": "a calculated one from the Materials Project", "space_group": "Pm-3m", "cell": {"a": 3.537}, "sites": [["Ni", "3c", 0, 0.5, 0.5], ["Ga", "1a", 0, 0, 0]]}}, "values": {"formation_energy_eV_per_atom": -0.278, "energy_above_hull_meV_per_atom": 0, "cohesive_energy_eV_per_atom": 4.48, "band_gap_eV": 0.0, "states_at_fermi_level_per_eV_per_atom": 0.52, "unenhanced_sommerfeld_coefficient_mJ_per_K2_per_mol_of_atoms": 1.23, "density_g_per_cm3": 9.21, "volume_Å3_per_atom": 11.08, "magnetic_order": "ferromagnetic", "kind_of_order_is_decided_in_this_method": true, "net_moment_μB_per_formula_unit": 0.96, "dimensions_of_bonding": 3, "is_polar": false, "nearest_neighbours_Å": {"Ni–Ga": 2.5, "Ni–Ni": 2.5}, "neighbours": {"Ni": "8 Ni at 2.50 Å and 4 Ga at 2.50 Å [cuboctahedron]", "Ga": "12 Ni at 2.50 Å [cuboctahedron]"}, "shortest_distances_of_other_pairs_Å": {"Ga–Ga": 3.54}, "lowest_mixture_of_other_formulas": [{"formula": "Ni5Ga2", "space_group": "Pnma", "share_of_atoms": 0.875, "formation_energy_eV_per_atom": -0.291, "structure_is_by_analogy": true}, {"formula": "Ni", "share_of_atoms": 0.125}], "energy_above_that_mixture_meV_per_atom": -23}, "measured": ["Measurements find no magnetic order (quoted by Crivello and Paul-Boncour, arXiv:1903.11423, 2019).", "Measured: Sommerfeld coefficient 6 mJ/(K²·mol of atoms) (Cu3Au type).", "Measured: band gap 0 eV (Cu3Au type, a metal, no gap).", "Measured on Ni3Ga (Pm-3m): saturation moment per atom 0.029 μB (doped with 0.1 at.% Fe; printed per Fe atom, magnetization).", "Measured on Ni3Ga (Pm-3m): saturation moment per atom 0.122 μB (doped with 1 at.% Fe; printed per Fe atom, magnetization)."], "notes_on_the_results": {"notes": ["Another structure of this formula, one from the Materials Project in space group P6_3/mmc, lies 15 meV per atom above the crystal.", "The relaxed crystal is itself among the listed phases, one from the Materials Project, and the Materials Project or the COD lists a sample in its space group."]}, "run_times": {"relaxation_and_ground_state": ["r²SCAN single point, 9 runs: from 2 s (4 atoms, 11×11×11 k-mesh, light settings) to 2.1 min (8 atoms, 512 k-points, spin-polarised, light settings) on 4 vCPUs, summing to 4.5 min.", "r²SCAN single point (16 atoms, 256 k-points, spin-polarised, light settings): 10 s on 16 vCPUs (Intel Xeon).", "r²SCAN relaxation, 2 runs (4 atoms, 5 steps): 25 s (864 k-points, spin-polarised) and 28 s (4,394 k-points) on 4 vCPUs (AMD EPYC).", "r²SCAN relaxation (4 atoms, 4,394 k-points, spin-polarised, 4 steps): 27 s on 16 vCPUs (Intel Xeon).", "r²SCAN single point with band energies (4 atoms, 4,394 k-points, bands at 176 k-points, spin-polarised): 22 s on 4 vCPUs (AMD EPYC).", "Together these used 33 vCPU-minutes."]}}